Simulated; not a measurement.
{"formula": "TiRhZn2", "space_group": "P2_1/m", "property": "relaxed structure and formation energy", "method": {"name": "r²SCAN", "program": "dft", "known_error": "On alloys and other crystals with few anions or none in our tests, it missed measured formation enthalpies by 0.05 eV per atom and volumes by 1.5% on average. Its competing phases and elements may have used any of our builds. Put on one zero, their energies agreed within 0.13 meV per atom in nine of ten, but about one magnetic run in fifty ended in another state."}, "notes": ["The hull is built from a list of measured and predicted phases of these elements, in the same method. Most of those were relaxed by a learned potential and then loosely by DFT, which in a few left the potential's cell as it was.", "In our tests the cohesive energies of 22 transition metals missed by 0.4 eV per atom on average, and a compound carries its elements' errors in proportion.", "The states at the Fermi level are averaged over about 0.1 eV.", "A label such as Zn1 counts that element's sites, in the structure's order.", "The formation energy is relative to ω-Ti (lower in r²SCAN than its usual form), fcc Rh and hcp Zn.", "Our list of phases has no other structure of this formula, so none was compared."], "structure": {"cell": {"a": 5.328, "b": 4.272, "c": 5.423, "beta": 112.55}, "sites": [["Ti", "2e", 0.1383, 0.25, 0.367], ["Rh", "2e", 0.6506, 0.25, 0.3742], ["Zn", "2e", 0.1859, 0.25, 0.8759], ["Zn", "2e", 0.6709, 0.25, 0.8644]], "relaxed_in": "r²SCAN", "before_relaxation": {"source": "a calculated one from the Alexandria database", "space_group": "P2_1/m", "cell": {"a": 5.381, "b": 4.358, "c": 5.483, "beta": 114.1}, "sites": [["Ti", "2e", 0.1412, 0.25, 0.3681], ["Rh", "2e", 0.6578, 0.25, 0.3702], ["Zn", "2e", 0.1829, 0.25, 0.8757], ["Zn", "2e", 0.6697, 0.25, 0.859]]}}, "values": {"formation_energy_eV_per_atom": -0.477, "energy_above_hull_meV_per_atom": 71, "cohesive_energy_eV_per_atom": 3.74, "band_gap_eV": 0.0, "states_at_fermi_level_per_eV_per_atom": 0.54, "unenhanced_sommerfeld_coefficient_mJ_per_K2_per_mol_of_atoms": 1.26, "density_g_per_cm3": 8.2, "volume_Å3_per_atom": 14.25, "magnetic_order": "none", "dimensions_of_bonding": 3, "is_polar": false, "nearest_neighbours_Å": {"Zn–Zn": 2.51, "Ti–Rh": 2.57}, "neighbours": {"Ti": "4 Rh (2 at 2.57, 1 at 2.61 and 1 at 2.71 Å), 8 Zn at 2.67 to 3.08 Å and 2 Ti at 3.23 Å", "Rh": "4 Ti (2 at 2.57, 1 at 2.61 and 1 at 2.71 Å) and 8 Zn at 2.62 to 3.10 Å", "Zn1": "4 Zn (2 at 2.51, 1 at 2.61 and 1 at 2.72 Å), 4 Ti (1 at 2.67, 2 at 2.75 and 1 at 2.77 Å) and 4 Rh (2 at 2.84, 1 at 2.88 and 1 at 3.10 Å)", "Zn2": "4 Zn (2 at 2.51, 1 at 2.61 and 1 at 2.72 Å), 4 Rh (1 at 2.62, 2 at 2.73 and 1 at 2.81 Å) and 4 Ti (2 at 2.85, 1 at 2.90 and 1 at 3.08 Å)"}, "shortest_distances_of_other_pairs_Å": {"Rh–Rh": 3.27}, "lowest_mixture_of_other_formulas": [{"formula": "TiRh2Zn", "space_group": "Fm-3m", "share_of_atoms": 0.458, "formation_energy_eV_per_atom": -0.856, "structure_is_from": "the Materials Project"}, {"formula": "TiZn2", "space_group": "P6_3/mmc", "share_of_atoms": 0.406, "formation_energy_eV_per_atom": -0.29, "structure_is_from": "the Materials Project"}, {"formula": "Rh2Zn11", "space_group": "I-43m", "share_of_atoms": 0.135, "formation_energy_eV_per_atom": -0.275, "structure_is_from": "the Materials Project"}], "energy_above_that_mixture_meV_per_atom": 71}, "notes_on_the_results": {"notes": ["DFT reaches this structure both by itself and after a learned potential has taken the relaxation's first steps. No distortion of lower symmetry was looked for, except any that an order of spins or orbitals brings, so the crystal may be unstable against one.", "No lower state came from starting with parallel or opposed spins."]}, "run_times": {"relaxation_and_ground_state": ["The learned potential PET-MAD, first guess at the structure, which DFT may not use (8 atoms): 12 s on 4 vCPUs (AMD EPYC).", "r²SCAN single point, 7 runs (8 atoms): from 13 s (256 k-points, light settings) to 40 s (256 k-points, spin-polarised, light settings) on 4 vCPUs, summing to 3.0 min.", "r²SCAN single point, 5 runs: from 7 s to 24 s (both of those: 16 atoms, 128 k-points, spin-polarised, light settings) on 16 vCPUs, summing to 66 s.", "r²SCAN relaxation, 3 runs (8 atoms): from 12 s (350 k-points, 5 steps) to 49 s (320 k-points, spin-polarised, 11 steps) on 16 vCPUs, summing to 1.7 min.", "r²SCAN relaxation (8 atoms, 120 k-points, 5 steps): 17 s on 4 vCPUs (Intel Xeon).", "r²SCAN single point with band energies (8 atoms, 420 k-points, bands at 524 k-points): 8 s on 16 vCPUs (AMD EPYC).", "Together these used 60 vCPU-minutes."]}}